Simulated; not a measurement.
{"formula": "CsCaScF6", "space_group": "Imma", "property": "effective masses", "method": {"name": "r²SCAN without spin–orbit coupling or phonons, as the bare bands' conductivity masses, averaged over each edge's carriers at 300 K", "program": "The DFT code and BoltzTraP2 26.3.1"}, "notes": ["A carrier's mass is the harmonic mean over directions.", "The distance to the next band is the least at one k-point, among the states within 0.1 eV of the edge.", "Values are capped at 50 mₑ. A heavier mass is only rough, and the interpolation's noise can make it far too light.", "Coordinates of k are in the reciprocal axes of the conventional cell.", "The remaining notes are on the crystal's structure and ground state.", "The gap of a halide in r²SCAN is typically 25 to 35% too narrow, by our tests."], "caution": "Some of these results are doubtful; see the notes after them.", "values": {"electron_mass_mₑ": 3.9, "electron_masses_by_direction_mₑ": {"along a": 1.6, "along c": 14, "along b": 15}, "electron_density_of_states_mass_mₑ": 5.0, "effective_density_of_conduction_states_at_300_K_per_cm3": 2.8e+20, "conduction_bottom_at": "Γ", "distance_to_the_next_conduction_band_eV": 0.0, "hole_mass_mₑ": 16, "hole_masses_by_direction_mₑ": {"along b": 5.8, "along c": "over 50", "along a": "over 50"}, "hole_density_of_states_mass_mₑ": 22, "effective_density_of_valence_states_at_300_K_per_cm3": 2.6e+21, "valence_top_at": "zone-boundary point k = (0, 0, 1)", "distance_to_the_next_valence_band_eV": 0.0}, "structure": {"cell": {"a": 7.881, "b": 7.888, "c": 11.052}, "sites": [["Cs", "4e", 0, 0.25, 0.6315], ["Ca", "4a", 0, 0, 0], ["Sc", "4c", 0.25, 0.25, 0.25], ["F", "4e", 0, 0.25, 0.2924], ["F", "4e", 0, 0.25, 0.9085], ["F", "16j", 0.2147, 0.0695, 0.1256]], "relaxed_in": "r²SCAN", "starting_structure": "a calculated one from the Alexandria database"}, "ground_state": {"method": "r²SCAN", "program": "dft", "energy_above_hull_meV_per_atom": 36, "magnetic_order": "none"}, "notes_on_the_results": {"notes": ["Holes, whose edge lies at the zone-boundary point k = (0, 0, 1): 5.85 mₑ along b, 120 along c and 180 along a, with a harmonic mean of 16.3. Their density-of-states mass, with all bands and valleys, is 21.8 mₑ. At the edge's own wavevector, the next band lies 0.05 eV lower. Among the states within 0.1 eV of the edge, that vertical distance falls to zero.", "HSE06 puts the valence top at zone-boundary point k = (0, 0.5, 0.5), so the holes' masses may differ from these.", "A check of the slopes at some points suggests that the interpolation makes the holes about 13% too heavy."], "on_the_method": {"known_error": "We have no test on bands as narrow as its electrons' and holes', whose masses depend strongly on the functional, and whose real carriers often hop as small polarons."}}, "run_times": {"this_property": ["r²SCAN single point with band energies, 6 runs (18 atoms, 3×3×3 k-mesh): from 5 s (bands at 33 k-points) to 23 s (bands at 250 k-points) on 16 vCPUs, summing to 90 s.", "BoltzTraP2, band interpolation and Boltzmann transport (18 atoms, 12 bands, 506 irreducible k-points): 13 s on 4 vCPUs (Intel Xeon).", "Together these used 25 vCPU-minutes."]}}